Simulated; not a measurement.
{"material": "amorphous Si₆₅N₂₉O₆ at 2.577 g/cm³", "family": "covalent amorphous films", "design": {"base": "Si", "second": "O", "second_percent": 6, "third": "N", "third_percent": 29, "fourth": null, "fourth_percent": 0, "packing": 98}, "nominal_atomic_percent": {"N": 29.0, "O": 6.0, "Si": 65.0}, "method": "One cell of this glass, which learned potentials quenched from the melt and DFT then relaxed. One cell's values scatter about the glass's. Springs hindered gas molecules from forming while it was hot, and where there is Si they also hinder any O from bonding to C or H. The density is an input. So fast a quench leaves far more dangling bonds than a real film has, and the composition may really crystallise or unmix. VASP then calculated the cells in r²SCAN+rVV10 at one k-point, without spin. A cell counts as relaxed if no force is over 0.15 eV/Å. A learned potential proposes how the ions follow a strain or a field, and directions in which it slides are pinned. That can leave one cell's modulus a fifth too high. The moduli are Voigt's averages, an upper bound. Neighbours are counted within 0.4 Å of the sum of their covalent radii but not across four-membered rings, and their means are over the atoms other than hydrogen. The mean bond length averages each kind of bond's median, and leaves out bonds to hydrogen. The formation energy is from the elements' crystals and molecules, whose runs had their own cutoff and k-meshes, with no correction. The electrons' responses are plain r²SCAN's. The spectrum is of independent electrons on a finer mesh, with the empty bands raised by HSE06's shift. The index is at 633 nm, from ε∞ in a finite field, with that spectrum's dispersion. A defect's absorption can pull a cell's index below √ε∞.", "check_against_measurements": {"summary": "Against measurements on deposited films, at their measured densities, this method's mean error, and its root-mean-square error in a change, were: Young's modulus 15% high and 31% (9 cases, and 4 with no value); index 31% high and 76% (10 cases, and 7 with no value); dielectric constant κ 4% low and 23% (13 cases, and 1 with no value). Over amorphous materials of all sorts, they were 1% high and 2% for 50 bond lengths, and 1% high and 13% for 53 coordination numbers. The index did no better than predicting no change. No formation energy or thermal conductivity was compared.", "properties": {"Young's modulus": {"bar": "missed, with an error in a change of 31%, against a bar of 22% and 143% for predicting no change", "least_change_taken_as_resolved": "37%"}, "dielectric constant κ": {"bar": "missed, with an error in a change of 23%, against a bar of 15% and 40% for predicting no change", "least_change_taken_as_resolved": "27%"}, "mean bond length": {"bar": "missed, with an error in a change of 2.7% among films, against a bar of 2% and 22% for predicting no change", "least_change_taken_as_resolved": "4%"}, "mean coordination number": {"bar": "missed, with an error in a change of 13% (15% among films), against a bar of 10% and 69% for predicting no change", "least_change_taken_as_resolved": "17%"}}, "failed": {"refractive index": "an error in a change of 76%, against a bar of 3.5% and 18% for predicting no change"}}, "atoms_in_the_cell": {"N": 28, "O": 6, "Si": 63}, "density_g_per_cm3": 2.577, "youngs_modulus_gpa": 154.471, "mean_coordination": 3.567, "mean_bond_length_angstrom": 2.017, "formation_energy_ev_per_atom": -0.625, "pressure_gpa": -0.612, "bulk_modulus_gpa": 101.126, "shear_modulus_gpa": 62.016, "failures": [], "structure_from_the_learned_potential": {"cubic_cell_side_angstrom": 11.331, "positions_angstrom": {"N": [[8.099, 2.316, 6.556], [5.538, 3.8, 9.595], [4.109, 0.792, 1.786], [5.166, 1.398, 4.406], [1.663, 0.779, 0.188], [3.708, 5.851, 10.594], [5.833, 9.38, 1.991], [5.69, 0.866, 9.051], [5.291, 2.691, 6.96], [5.728, 5.154, 0.995], [2.017, 11.036, 8.854], [5.997, 6.116, 3.638], [1.512, 7.228, 0.458], [0.931, 1.702, 7.188], [9.816, 0.623, 7.828], [3.171, 2.34, 8.842], [3.897, 3.243, 0.371], [6.242, 2.634, 1.993], [6.602, 3.664, 4.695], [3.045, 9.618, 1.088], [3.516, 0.614, 6.679], [10.244, 1.034, 5.257], [8.039, 1.542, 3.717], [3.168, 8.505, 9.811], [7.073, 4.759, 7.388], [3.715, 4.409, 2.977], [3.892, 7.046, 1.873], [0.759, 9.638, 10.838]], "O": [[3.6, 6.518, 7.92], [3.066, 2.816, 5.226], [3.524, 5.211, 5.641], [1.741, 7.126, 6.261], [1.339, 4.568, 4.282], [4.305, 7.575, 5.516]], "Si": [[0.84, 4.853, 8.707], [7.064, 4.164, 1.526], [9.185, 2.25, 7.91], [3.262, 6.611, 6.355], [4.778, 4.547, 10.979], [6.763, 10.108, 0.62], [9.994, 0.064, 9.447], [2.564, 9.426, 8.41], [2.728, 3.958, 1.525], [7.326, 4.948, 3.761], [8.58, 4.266, 10.928], [1.422, 9.625, 4.264], [7.017, 6.485, 6.895], [5.008, 1.979, 0.944], [8.844, 8.792, 3.24], [10.42, 5.573, 10.077], [2.383, 1.103, 7.885], [0.958, 8.057, 7.438], [5.866, 7.286, 4.915], [4.086, 10.267, 6.742], [11.259, 8.815, 2.702], [6.524, 9.262, 3.707], [4.049, 7.054, 9.4], [10.089, 6.805, 2.678], [1.1, 2.434, 0.46], [4.921, 2.418, 8.638], [0.016, 3.243, 7.215], [6.921, 4.8, 9.132], [8.55, 1.776, 10.252], [0.92, 11.226, 10.202], [9.203, 6.931, 6.369], [2.811, 6.183, 0.733], [4.283, 1.906, 5.82], [9.341, 9.151, 9.474], [7.365, 10.508, 5.892], [9.25, 1.297, 2.438], [2.923, 4.254, 4.493], [9.535, 5.484, 4.514], [10.314, 7.257, 8.412], [6.086, 10.711, 8.058], [6.472, 2.268, 3.662], [4.851, 5.707, 2.429], [1.696, 0.458, 3.51], [8.521, 1.111, 5.34], [8.971, 10.412, 1.525], [11.057, 1.704, 3.865], [11.079, 0.52, 6.677], [2.595, 11.304, 1.399], [0.06, 9.675, 6.108], [11.267, 3.854, 4.848], [10.546, 9.149, 0.19], [11.115, 6.891, 0.56], [2.148, 8.735, 11.221], [7.049, 9.21, 9.746], [6.346, 7.133, 9.064], [6.776, 3.391, 6.395], [9.994, 2.65, 0.641], [9.208, 9.09, 5.566], [3.821, 9.595, 4.372], [4.035, 0.478, 3.491], [6.336, 0.869, 10.716], [4.192, 8.764, 2.124], [1.991, 3.249, 9.772]]}}, "structure_relaxed_by_dft": {"cubic_cell_side_angstrom": 11.331, "positions_angstrom": {"N": [[8.118, 2.341, 6.521], [5.522, 3.805, 9.582], [4.093, 0.793, 1.784], [5.166, 1.398, 4.394], [1.607, 0.778, 0.182], [3.698, 5.84, 10.605], [5.83, 9.374, 2.03], [5.712, 0.865, 9.031], [5.301, 2.691, 6.954], [5.703, 5.148, 0.996], [2.038, 11.035, 8.862], [5.985, 6.087, 3.641], [1.503, 7.222, 0.464], [0.928, 1.69, 7.167], [9.807, 0.646, 7.795], [3.158, 2.347, 8.821], [3.916, 3.219, 0.384], [6.254, 2.642, 1.977], [6.617, 3.656, 4.682], [3.017, 9.615, 1.133], [3.524, 0.606, 6.67], [10.249, 1.025, 5.239], [8.04, 1.526, 3.694], [3.181, 8.501, 9.833], [7.059, 4.767, 7.382], [3.683, 4.398, 2.97], [3.876, 7.032, 1.881], [0.747, 9.612, 10.818]], "O": [[3.601, 6.516, 7.931], [3.069, 2.816, 5.242], [3.473, 5.211, 5.638], [1.724, 7.124, 6.291], [1.319, 4.541, 4.242], [4.313, 7.541, 5.523]], "Si": [[0.788, 4.825, 8.691], [7.064, 4.184, 1.508], [9.216, 2.29, 7.879], [3.249, 6.606, 6.366], [4.768, 4.531, 10.977], [6.752, 10.123, 0.643], [9.976, 0.019, 9.387], [2.58, 9.421, 8.43], [2.728, 3.922, 1.516], [7.337, 4.939, 3.748], [8.562, 4.354, 10.938], [1.457, 9.698, 4.357], [7.037, 6.493, 6.902], [5.021, 1.958, 0.934], [8.894, 8.795, 3.229], [10.418, 5.591, 10.133], [2.381, 1.093, 7.865], [0.959, 8.055, 7.478], [5.865, 7.254, 4.926], [4.105, 10.264, 6.77], [0.059, 8.883, 2.732], [6.578, 9.21, 3.727], [4.051, 7.043, 9.419], [10.228, 6.865, 2.773], [1.064, 2.452, 0.435], [4.915, 2.419, 8.633], [0.032, 3.247, 7.17], [6.932, 4.77, 9.137], [8.602, 1.727, 10.239], [0.891, 11.197, 10.179], [9.217, 6.944, 6.387], [2.788, 6.169, 0.744], [4.294, 1.905, 5.816], [9.351, 9.135, 9.455], [7.389, 10.499, 5.859], [9.235, 1.278, 2.407], [2.903, 4.241, 4.489], [9.538, 5.498, 4.529], [10.317, 7.25, 8.438], [6.099, 10.704, 8.033], [6.475, 2.263, 3.645], [4.833, 5.694, 2.434], [1.673, 0.516, 3.524], [8.528, 1.114, 5.327], [8.965, 10.41, 1.507], [11.033, 1.718, 3.835], [11.075, 0.515, 6.659], [2.57, 11.315, 1.403], [0.078, 9.681, 6.179], [11.246, 3.848, 4.817], [10.504, 9.136, 0.182], [11.093, 6.903, 0.598], [2.14, 8.733, 11.236], [7.059, 9.212, 9.757], [6.347, 7.135, 9.067], [6.778, 3.397, 6.38], [9.936, 2.701, 0.637], [9.259, 9.099, 5.529], [3.814, 9.638, 4.394], [3.979, 0.498, 3.509], [6.371, 0.882, 10.695], [4.17, 8.749, 2.173], [1.98, 3.265, 9.733]]}}, "run_times": ["melt and quenches on learned NEPs in LAMMPS, and an anneal on PET-MAD-S 1.6, 6 runs (97 to 103 atoms): 4,252 to 5,616 s each on 4 vCPUs (AMD EPYC).", "r²SCAN+rVV10 relaxation in VASP, 6 runs (97 to 103 atoms): 368 to 1,013 s each on 16 vCPUs (AMD EPYC, Intel Xeon).", "r²SCAN response to a field in VASP, 4 runs (97 to 103 atoms): 1,818 to 2,757 s each on 16 vCPUs (AMD EPYC).", "r²SCAN response to a field in VASP (again, by damped steps, as the Born charges had missed their sum rule) (97 atoms): 7,304 s on 16 vCPUs (AMD EPYC).", "r²SCAN+rVV10 force constants in VASP, 4 runs (97 to 103 atoms): 505 to 644 s each on 16 vCPUs (AMD EPYC, Intel Xeon).", "r²SCAN+rVV10 elastic constants in VASP, 6 runs (97 to 103 atoms): 502 to 1,571 s each on 16 vCPUs (AMD EPYC, Intel Xeon).", "HSE06 levels in VASP, 4 runs (97 to 103 atoms): 68 to 137 s each on 16 vCPUs (AMD EPYC, Intel Xeon).", "r²SCAN optical spectrum in VASP, 4 runs (97 to 103 atoms): 257 to 1,072 s each on 16 vCPUs (AMD EPYC, Intel Xeon)."]}